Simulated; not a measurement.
{"formula": "K3TlNp2Te6", "space_group": "C2/m", "property": "orbital make-up of the electronic states", "method": {"name": "r²SCAN+rVV10, with Löwdin's projections of the states", "program": "our DFT code", "known_error": "In our tests on 61 crystals, our DFT code and VASP agreed within 0.05 eV on a centre and 1 point on a share nine times in ten, but another choice of orbitals often changes a share by 10 to 60% of itself, and typically moves a centre by 0.1 eV, or by 0.3 for an early metal's d and 0.7 for a metal's p."}, "notes": ["Our DFT code projects the states on free atoms' orbitals, made orthogonal by Löwdin's method, and our own script averages over energy, so counts and shares are approximate.", "A shell's centre is the mean energy of the middle 80% of its filled states, over all its element's atoms, and its marks are the means around their 10% and 90% points. Its count includes its share of the bonds, so a formally empty shell has one too.", "In reality the 5f states of Np are much changed by spin–orbit coupling and by correlation, which are left out, so their figures are only a rough guide.", "Densities of states are of both spins, and are converged to about 5%, except beside narrow peaks and in dips. Those at the Fermi level are averaged over about 0.1 eV, so beside a steep edge they take in its tail.", "The empty d shell of K isn't projected on, though those of Ca, Sr and Ba are. So the other atoms' figures take in part of that weight, and can read up to about a fifth higher than they would beside one of those three.", "The rest of the states lies in shells that aren't named, such as most elements' outer s, or in no orbital, as between the atoms. Most metals' empty p shells aren't projected on, so their neighbours' counts and shares take in part of that weight.", "The d shell of Np is wide enough to take in part of the neighbours' states, so its weight in the filled states and at the Fermi level can be too high.", "These states are calculated without spin–orbit coupling, which would split Te 5p and Tl 6p.", "The remaining notes are on the crystal's structure and ground state.", "A partly filled 5f shell has several states in r²SCAN, and a calculation can end in one that is up to 0.1 eV per atom above the lowest, with another gap and another ranking of the magnetic orders. In our tests, r²SCAN's volumes for metals with moments on uranium, plutonium or americium ran from 6% too small to 15% too large.", "The ground state's moments on neptunium are the spins alone, without the orbital moments that spin–orbit coupling brings. The real moments on neptunium, and their order, may be quite different, and in many such metals they vanish.", "DFT can miss strong correlation in the 5f bands of neptunium, so the real states at the Fermi level may be quite different.", "The ground state's band edges weren't searched for again with spin–orbit coupling, so its gap with that may be too wide. The ground state's two gaps alone don't show whether spin–orbit coupling has inverted the bands.", "r²SCAN+rVV10 can give a metal moments that are too large, or that the real one lacks, and can choose the wrong order."], "caution": "The crystal's structure or ground state is in some doubt; see the notes after the results.", "structure": {"cell": {"a": 7.955, "b": 13.763, "c": 8.493, "beta": 108.15}, "sites": [["K", "2a", 0, 0, 0], ["K", "4g", 0, 0.3436, 0], ["Tl", "2d", 0, 0.5, 0.5], ["Np", "4h", 0, 0.1679, 0.5], ["Te", "4i", 0.2139, 0, 0.7119], ["Te", "8j", 0.2483, 0.1787, 0.2836]], "relaxed_in": "r²SCAN+rVV10", "starting_structure": "a calculated one from the Alexandria database"}, "values": {"filled_shells": {"K 3p": {"electrons_per_atom": 6.0, "centre_eV": -13.88, "lower_mark_eV": -13.9, "upper_mark_eV": -13.8}, "Tl 6s": {"electrons_per_atom": 1.9, "centre_eV": -4.28, "lower_mark_eV": -5.9, "upper_mark_eV": -0.2}, "Tl 6p": {"electrons_per_atom": 1.3, "centre_eV": null, "lower_mark_eV": null, "upper_mark_eV": -1.3}, "Np 6d": {"electrons_per_atom": 2.2, "centre_eV": null, "lower_mark_eV": null, "upper_mark_eV": -0.9}, "Np 5f": {"electrons_per_atom": 4.0, "centre_eV": -0.85, "lower_mark_eV": -1.6, "upper_mark_eV": -0.4}, "Te 5s": {"electrons_per_atom": 1.7, "centre_eV": -10.15, "lower_mark_eV": -10.7, "upper_mark_eV": -9.3}, "Te 5p": {"electrons_per_atom": 4.6, "centre_eV": -1.68, "lower_mark_eV": -2.8, "upper_mark_eV": -0.7}}, "states_at_the_fermi_level_per_eV_per_atom": null, "mean_states_per_eV_per_atom_in_ranges_from_the_fermi_level": {"−1.5 to 0 eV": 1.17, "−0.3 to 0 eV": 0.37, "0 to 0.3 eV": 0.17, "0 to 1.5 eV": 0.39}, "shares_at_the_fermi_level_percent": {"Te 5p": 51, "Np 5f": 21, "Tl 6s": 16, "Np 6d": 8, "Te 5s": 1, "the rest": 3}, "states_at_the_fermi_level_per_eV_per_atom_of_its_element": null}, "ground_state": {"method": "r²SCAN+rVV10", "program": "our DFT code", "energy_above_hull_meV_per_atom": null, "magnetic_order": "antiferromagnetic", "kind_of_order_is_decided_in_this_method": false}, "notes_on_the_results": {"notes": ["Part of Tl 6p lies far down, among the s bands, which pull its lower mark down to −10.2 eV, and can pull its centre too, which comes out at −3.42 eV, so neither is given as a value.", "Part of Np 6d lies far down, among the s bands, which pull its lower mark down to −10.1 eV, and can pull its centre too, which comes out at −2.90 eV, so neither is given as a value.", "Energies are from the Fermi level, and states are counted down to −12 eV, or −17 for K 3p, Tl 6s, Tl 6p, Np 6d, Te 5s and Te 5p. A shell may have gaps between its marks, so its centre is a mean and needn't be a level. Weight in a distant band can pull a mark far out, and the centre too.", "No value is given for the states at the Fermi level, since the states vary too steeply with energy there for an average to describe them.", "Within 1.5 eV of the Fermi level the density of states, per eV and atom and averaged over about 0.1 eV, is highest (1.77) at −0.60 eV. It stays above half of that from −2.48 to −0.43 eV, which reaches beyond those 1.5 eV. Unaveraged, it is under 0.002, as in a gap or a very light band, from about +0.73 to +1.23 eV.", "The remaining notes are on the crystal's structure and ground state.", "The magnetic order is undecided, since the lowest states are too close to rank with confidence."]}, "run_times": {"this_property": ["Our DFT code, r²SCAN+rVV10 single point with density of states (24 atoms, 75 k-points, 400-point k-mesh for the density of states, spin-polarised): 7.6 min on 16 vCPUs (AMD EPYC)."]}}